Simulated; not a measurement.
{"formula": "MgZn4O5", "space_group": "P3m1", "property": "point defect", "of": {"defect": "Zn on Mg's site", "site": ["Mg", "1a", 0, 0, 0]}, "method": {"name": "r²SCAN supercell at one k-point, searched from several starting structures in PBEsol, corrected for its size, and set against HSE06's band edges", "program": "VASP 6.6.1, with our DFT code for the band edges and the permittivity, and pydefect 0.10.1 for the correction"}, "notes": ["An electron that might trap itself beside it wasn't sought. Only the nearest neighbours are listed, so longer bonds may be left out.", "The remaining notes are on the crystal's structure and ground state.", "The gap of an oxide of Zn, Cd, In or tetravalent Sn in r²SCAN is often half the real one."], "caution": "Some of these results are doubtful; see the notes after them.", "values": {"stable_charges": null, "transition_levels": null, "formation_energy_with_fermi_level_at_valence_band_top_eV": null, "formation_energy_with_fermi_level_in_mid_gap_eV": null}, "structure": {"cell": {"a": 3.245, "c": 25.895}, "sites": [["Mg", "1a", 0, 0, 0], ["Mg", "1a", 0, 0, 0.1993], ["Zn", "1a", 0, 0, 0.3981], ["Zn", "1a", 0, 0, 0.5985], ["Zn", "1a", 0, 0, 0.799], ["Zn", "1b", "1/3", "2/3", 0.0984], ["Zn", "1b", "1/3", "2/3", 0.2978], ["Zn", "1b", "1/3", "2/3", 0.4983], ["Zn", "1b", "1/3", "2/3", 0.6988], ["Zn", "1b", "1/3", "2/3", 0.8992], ["O", "1a", 0, 0, 0.1229], ["O", "1a", 0, 0, 0.3215], ["O", "1a", 0, 0, 0.522], ["O", "1a", 0, 0, 0.7224], ["O", "1a", 0, 0, 0.9235], ["O", "1b", "1/3", "2/3", 0.0221], ["O", "1b", "1/3", "2/3", 0.2214], ["O", "1b", "1/3", "2/3", 0.4218], ["O", "1b", "1/3", "2/3", 0.6222], ["O", "1b", "1/3", "2/3", 0.8227]], "relaxed_in": "r²SCAN", "starting_structure": "a calculated one from the Materials Project"}, "ground_state": {"method": "r²SCAN", "program": "our DFT code", "energy_above_hull_meV_per_atom": 22, "magnetic_order": "none"}, "notes_on_the_results": {"notes": ["Charges from +2 to −2 were calculated, in a supercell of 180 atoms whose images lie 9.7 Å apart. There, at one mean-value k-point, away from Γ, VASP relaxed 16 defect structures with PBEsol, and then, with r²SCAN, the best at each charge that the defect held. A relaxation stops, often at its first step in the second functional, once it is predicted to gain under 4 meV more in the first or 8 meV in the second, and that gain is counted. One that runs out of steps may have up to 50 meV left. The size correction (after Kumagai and Oba) uses a static permittivity of 8.1 to 8.7 by axis. Of two sites it is on the one that is lowest at a charge of 0, by 0.00 eV in PBEsol. Its other charges were started only there, and on another site its levels may differ.", "The band edges are HSE06's, by our DFT code, 2.7 eV apart. Aligned by the mean electrostatic potential, HSE06's valence-band top lies 0.92 eV below r²SCAN's, and its conduction-band bottom 0.35 eV above r²SCAN's, whose gap is 1.45 eV with the supercell's settings. Unless it is said below, a deep level stays put while those edges move, so its depth changes by that edge's shift.", "The defect's levels aren't settled, since at a charge of +2 a run didn't finish or didn't settle.", "The study goes on without counting those runs of the defect, so none of the numbers below is settled. That leaves no calculated state at a charge of +2, though one there may be stable. It may lie far lower, so any formation energy below may be far too high, and any charge beyond those that were calculated is a guess. The states that are counted give no level in the gap.", "At a charge of 0, it has 4 O at 1.97 Å, where Mg had 4 O at 1.96 Å.", "Formation energy, not settled: −0.14 eV with the Fermi level in mid-gap (−0.14 eV at the valence-band top and −0.14 eV at the conduction-band bottom), under the conditions of growth that favour the defect most, with chemical potentials, counted from the elements at 0 K, of 0.00 eV for Zn and −2.67 eV for Mg, in equilibrium with solid MgO from the Materials Project and solid ZnO from the Materials Project. Where the energy is below zero, the defect would form until it had moved the Fermi level. These energies put the crystal 22 meV per atom above its competing phases of other formulas, which is within the functional's error, so it is taken as level with them, which narrows the chemical potentials' range or fixes them.", "At a charge of +2 at least one starting structure didn't settle, or rearranged the whole cell, and is left out."], "on_the_method": {"known_error": "This sort of defect wasn't checked systematically, but donors' levels deeper than 0.1 eV were 0.4 eV from measured ones on average, and anion vacancies' 0.6 eV; formation energies were 0.5 eV off for Schottky and Frenkel pairs, nearly all in halides, and a like calculation of neutral oxygen vacancies was 0.8 eV off."}}, "run_times": {"this_property": ["Our DFT code, r²SCAN single point (20 atoms, 49 k-points): 9 s on 4 vCPUs (AMD EPYC).", "Our DFT code, HSE06 single point (20 atoms, 144 k-points): 2.2 min on 16 vCPUs (AMD EPYC).", "Our DFT code, r²SCAN single point with band energies (20 atoms, 144 k-points, bands at 4 k-points): 19 s on 4 vCPUs (AMD EPYC).", "Our DFT code, r²SCAN DFPT Γ-point phonons, permittivity and Born charges with their ground state (20 atoms, 144 k-points, further k-points of its own for the field's response): 92 s on 16 vCPUs (AMD EPYC).", "pydefect, finite-size charge corrections, 12 runs: 2 to 5 s each on 4 vCPUs, summing to 36 s.", "Its runs, timed or not, include those on the perfect crystal, and any on an element, but not those behind its hull of competing phases."]}}